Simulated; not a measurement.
{"fragment": "N2O", "formula": "N2O", "covered_by": "(Cp)*, 3 in the cell, or 1.9 a nm²", "abbreviations": {"Cp": "cyclopentadienyl, C5H5"}, "face": "Rh(111)", "about": "Part of a network of reactions for the thermal atomic layer deposition of Rh on itself. The slab was cut from the crystal at rev-vdW-DF2's lattice (a = 3.811 Å), and is 6.6 Å thick, with its lowest 50% of atoms held. In rev-vdW-DF2's tests of this slab with Cl, CO and an adatom, a finer k-mesh than the energies' moved an energy of adsorption by up to 0.01 eV (0.6%), a wider cell (where the site was the same) by 0.04 eV (2.1%), and more held layers by 0.06 eV (3.0%), where the percentages are of those energies' mean size. The clean slab has no moment in rev-vdW-DF2, but r²SCAN+rVV10 has a magnetic state that is 3 meV an atom lower, which isn't used.", "method": "Plane-wave PAW DFT in our DFT code. rev-vdW-DF2 made the structures and vibrations, from starts that learned potentials proposed, and r²SCAN+rVV10, optB88-vdW and RPBE are single points on those structures. optB88-vdW is close kin to rev-vdW-DF2, so their agreement shows little. RPBE has no dispersion, so it binds large fragments too weakly, to the slab and to each other. A star marks what is adsorbed. Energies are electronic, with no zero-point energy unless they say so. PET-MAD ran with D3 dispersion. The slab is Rh100, with its lowest 50 atoms held, in a cell of 1.57 nm² by 22.5 Å, with a dipole correction. Its k-mesh is 2×2 shifted for structures and 3×3 for energies, which are extrapolated from a Gaussian smearing of 0.2 eV. Each energy had a search for lower electronic states. rev-vdW-DF2's also tested for a magnet, and the other methods have spin only where it found one. In a bond or a structure the slab's atoms are marked (s) and the layer's (l), and z is from the slab's highest atom under the layer alone. Atoms count as bonded within 1.22 times the sum of their covalent radii plus 0.1 Å, and hollows of different stacking aren't told apart. Wavenumbers are with the slab held still, so by the reduced mass the stretch of a bond to one of its atoms is too low, by up to about half where that atom is much the lighter. The layer is held still too, so the stretch of a heavy atom's bond to one of its light atoms can be several times too low. The layer's copies are spectators, and whatever the equation names is added to them. Every structure has that same count, which stay whole on the slab but are arranged anew, and its energy is taken against the layer alone, as its own search arranged it, which needn't be the lowest way. What is added can squeeze the spectators into the rest of a small cell, which can cost more than on a wide face at this coverage. Only a metal atom that is added, bare or in a complex, may bond to spectators, and not if one of its ligands is their like. Any other bond to one counts as another species, and so as another step. Whether such a layer would form, or last at a process's temperature, isn't tested here.", "the_layer_alone_in_rev-vdW-DF2": {"copies_by_their_bonds": {"C to 1 Rh (×5)": 3}}, "known_errors": ["Against 9 binding energies of H, O and small molecules on Ru, Rh and Ir, derived from measurements, the mean absolute error was 0.33 eV (29% of the mean size) in rev-vdW-DF2, 0.49 (43%) in r²SCAN+rVV10, 0.33 (29%) in optB88-vdW and 0.29 (25%) in RPBE. In rev-vdW-DF2, all of them were too strong. RPBE's error is mostly that of NH₃ and two alkanes, which it binds too weakly or not at all. In rev-vdW-DF2, 7 differences between them of over 0.2 eV (0.61 on average) were 25% off, and 100% had the right sign. So rev-vdW-DF2 missed our pass mark (0.2 eV and 25%, with differences under 50% off and 85% right in sign). Trends between faces are barely tested. No measured case had a halogen, a precursor or a large ligand, or was on Mo or a compound.", "That check is of clean faces. Among spectators only two values were checked, water's binding among O on Ru and CO's barrier to burning among O on Rh (with 0.44 of a layer, against the measured 0.5), and the mean absolute error was 0.18 eV (20% of the mean size) in rev-vdW-DF2, 0.33 (37%) in r²SCAN+rVV10, 0.18 (21%) in optB88-vdW and 0.27 (30%) in RPBE. These are too few for a pass.", "A lower arrangement may exist. A fragment that is no step's reactant has seldom had such a start.", "Of 161 random states and tops on covered faces, a search twice as long from another seed found one lower by over 0.1 eV for 29 (18%), by 1.12 eV at most, and only a higher one for 25. It found one for 1 of the 2 that had none.", "In 14 random cases with no spin in the narrower cells, VASP's r²SCAN+rVV10 gave the saddles' heights over their two ends within 0.008 eV of this program's on average (1.0% of their mean size), and 0.04 eV at worst."], "search": "The learned potential PET-MAD relaxed 56 starts, and then 32 changes to the lowest. The starts brought the free molecule down onto the layer or into a hole in it, or took its poses from the clean face, so a lower form may lie behind a barrier. Another learned potential relaxed the lowest again. DFT relaxed 5 of the proposed structures.", "reaction": "N2O(g) → N2O*", "its_energy_eV": {"covered": {"rev-vdW-DF2": -0.76, "r²SCAN+rVV10": -0.94, "optB88-vdW": -0.85, "RPBE": 0.12, "range": "1.06 eV, 159% of their mean size (0.18 eV without RPBE)", "signs": "differ, but only by RPBE's"}, "clean": {"rev-vdW-DF2": -0.6, "r²SCAN+rVV10": -0.79, "optB88-vdW": -0.57, "RPBE": 0.22}}, "rise_from_the_clean_face_eV": {"rev-vdW-DF2": -0.16, "r²SCAN+rVV10": -0.15, "optB88-vdW": -0.28, "RPBE": -0.1, "range": "0.18 eV, 104% of their mean size (0.13 eV without RPBE)", "signs": "agree"}, "entrance": "PET-MAD pressed the molecule through the layer onto the slab and lifted it off in several ways, and DFT relaxed only the highest point of the lowest one or two, with the height of its centre held and springs that keep its bonds from stretching far, which can raise it. A point whose layer then moved by over 0.8 Å is passed over, so the easiest way in may be lower. It lay 4.2 Å from the slab, and at -0.15 eV against the free molecule in rev-vdW-DF2. So no clear barrier over the gas was seen, but the potential may hide one further in.", "in_rev-vdW-DF2": {"bonded": "N to 1 Rh; O to 1 Rh", "bonded_on_the_clean_face": "N to 2 Rh; N to 1 Rh", "bonds_to_the_slab_Å": {"N1–Rh(s)": [1.99], "O3–Rh(s)": [2.07]}, "own_bonds_Å": {"N1–N2": 1.21, "N2–O3": 1.35}, "bader_charge_e": -0.75, "bader_charges_e": {"N1": -0.31, "N2": 0.12, "O3": -0.57}, "work_function_eV": {"the_layer_alone": 4.02, "with_it": 4.33}, "wavenumbers_cm-1": "80 114 153 320 378 388 630 766 1519", "to_the_nearest_spectators_Å": ["O3–H(l) 2.39", "N1–H(l) 2.59", "N1–H(l) 4.08"], "structure_Å": "N1 0.00 0.00 1.91; N2 -1.04 -0.04 2.52; O3 -2.27 -0.07 1.95; Rh(s) 0.31 0.00 -0.05; Rh(s) -2.38 -0.02 -0.11; H(l) -4.24 1.21 2.33; H(l) 1.66 -1.91 2.45; H(l) 2.32 3.33 2.37"}, "notes": ["Some of the clean face's values are from a cell of another width."], "run_times": ["a search for a fragment's layers with the learned potential PET-MAD (160 atoms): 1,438 s on 16 vCPUs (AMD EPYC).", "anneals by molecular dynamics, and relaxations with a learned potential, and not DFT (130 atoms): 100 s on one shared H100.", "relaxations with a learned potential, and not DFT, 2 runs (130 to 133 atoms): 1 to 2 s each on one shared H100.", "rev-vdW-DF2 relaxation of a slab in our DFT code, 10 runs (130 to 133 atoms): 109 to 726 s each on 16 vCPUs (AMD EPYC, Intel Xeon).", "rev-vdW-DF2 single point on a slab in our DFT code, with a search for lower electronic states, 6 runs (130 to 133 atoms): 82 to 1,170 s each on 16 vCPUs (AMD EPYC, Intel Xeon).", "a search for a fragment's poses with the learned potential PET-MAD (103 atoms): 685 s on 16 vCPUs (AMD EPYC).", "a search for a fragment's poses among spectators with the learned potential PET-MAD (133 atoms): 786 s on 16 vCPUs (AMD EPYC).", "r²SCAN+rVV10 single point on a slab in our DFT code, with a search for lower electronic states, 4 runs (130 to 133 atoms): 287 to 652 s each on 16 vCPUs (AMD EPYC, Intel Xeon).", "optB88-vdW single point on a slab in our DFT code, with a search for lower electronic states, 4 runs (130 to 133 atoms): 89 to 305 s each on 16 vCPUs (AMD EPYC, Intel Xeon).", "RPBE single point on a slab in our DFT code, with a search for lower electronic states, 4 runs (130 to 133 atoms): 79 to 182 s each on 16 vCPUs (AMD EPYC, Intel Xeon).", "rev-vdW-DF2 force constants of an adsorbate by finite differences in our DFT code (133 atoms): 1,941 s on 16 vCPUs (Intel Xeon).", "rev-vdW-DF2 relaxation with a molecule's height held in our DFT code, with the learned potential PET-MAD choosing the steps, 2 runs (133 atoms): 156 to 283 s each on 16 vCPUs (AMD EPYC, Intel Xeon)."]}